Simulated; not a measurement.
{"formula": "Y8SiAs4S3", "space_group": "R-3m", "property": "electric field gradients and quadrupole couplings", "method": {"name": "r²SCAN", "program": "dft", "known_error": "In our tests on 74 crystals, 83 quadrupole couplings of various elements lay typically 10% from the measured ones, and within 25% four times in five, though small ones can be far off."}, "notes": ["The gradients are for atoms at rest. Vzz is the tensor's principal value of largest size. A coupling is the size of eQVzz/h, for the isotope's tabulated quadrupole moment Q (Stone, IAEA, INDC(NDS)-0833, 2021). A site's number counts its element's sites in the structure's order."], "caution": "Some of these results are doubtful; see the notes after them.", "structure": {"cell": {"a": 8.109, "c": 19.811}, "sites": [["Y", "6c", 0, 0, 0.249], ["Y", "18h", 0.1651, 0.8349, 0.0826], ["Si", "3a", 0, 0, 0], ["As", "3b", 0, 0, 0.5], ["As", "9d", 0.5, 0, 0.5], ["S", "9e", 0.5, 0, 0]], "relaxed_in": "r²SCAN", "starting_structure": "a calculated one from the Alexandria database"}, "values": {"sites": {"Y1": {"Vzz_1e21_V_per_m2": 0.55, "asymmetry": 0.0}, "Y2": {"Vzz_1e21_V_per_m2": -5.01, "asymmetry": 0.09}, "Si": {"Vzz_1e21_V_per_m2": -0.25, "asymmetry": 0.0}, "As1": {"Vzz_1e21_V_per_m2": 1.94, "asymmetry": 0.0, "Vzz_axis": "along c", "isotope": "75As", "quadrupole_coupling_size_MHz": 14.6, "highest_NQR_line_MHz": 7.3}, "As2": {"Vzz_1e21_V_per_m2": 1.44, "asymmetry": 0.56, "Vzz_axis": "at 28° to its shortest bond (to Y)", "isotope": "75As", "quadrupole_coupling_size_MHz": 10.8, "highest_NQR_line_MHz": 5.7}, "S": {"Vzz_1e21_V_per_m2": 1.36, "asymmetry": 0.04, "isotope": "33S", "quadrupole_coupling_size_MHz": 2.29, "highest_NQR_line_MHz": 1.14}}}, "ground_state": {"method": "r²SCAN", "program": "dft", "energy_above_hull_meV_per_atom": 11, "magnetic_order": "none"}, "notes_on_the_results": {"notes": ["At As2, a coarser mesh of k-points changes the gradient by 6%.", "By Löwdin's projections, As1's p orbital along the axis of Vzz holds 1.36 electrons, and the two across it 1.36 each on average; As2's p orbital along the axis of Vzz holds 1.36 electrons, and the two across it 1.36 each on average. These counts move charge from anions to cations, so they compare only between sites with like neighbours, and to about 0.03 electron. In our tests an imbalance of under 0.2 electron followed the gradient poorly.", "At Y1, Y2, Si and S, a coarser mesh of k-points may change the gradient by up to a quarter, or by 0.04 × 10²¹ V/m² where it is small."]}, "run_times": {"this_property": ["r²SCAN single point with electric field gradients (16 atoms, 8×8×8 k-mesh): 18 s on 16 vCPUs (AMD EPYC).", "r²SCAN single point with electric field gradients (16 atoms, 6×6×6 k-mesh): 25 s on 4 vCPUs (AMD EPYC).", "r²SCAN single point (16 atoms, 676 k-points): 25 s on 16 vCPUs (AMD EPYC).", "Together these used 13 vCPU-minutes."]}}